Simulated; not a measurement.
{"formula": "PtO2N2", "space_group": "R-3m", "property": "point defect", "of": {"defect": "S on O's site"}, "method": {"name": "r²SCAN+rVV10 supercell at one k-point, searched from several starting structures in PBEsol, corrected for its size, and set against HSE06's band edges", "program": "VASP 6.6.1, with our DFT code for the band edges and the permittivity, and pydefect 0.10.1 for the correction"}, "notes": ["Charges from +2 to −2 were calculated, in a supercell of 65 atoms whose images lie 10.2 Å apart. There, at one mean-value k-point, away from Γ, VASP relaxed twelve defect structures with PBEsol, and then, with r²SCAN+rVV10, the best at each charge that the defect held. A relaxation stops, often at its first step in the second functional, once it is predicted to gain under 4 meV more in the first or 8 meV in the second, and that gain is counted. One that runs out of steps may have up to 50 meV left. The size correction (after Kumagai and Oba) uses a static permittivity of 2.6 to 7.6 by axis.", "An electron that might trap itself beside it wasn't sought. Only the nearest neighbours are listed, so longer bonds may be left out. In such a compound of Pt, HSE06's gap may be too wide as well as too narrow, and the levels' depths err with it. The edges' error also passes into the formation energies of charged states, and of those with a shallow or localised carrier.", "The remaining notes are on the crystal's structure and ground state.", "In our tests on compounds of Rh, Ir, Pd, Pt or Au with oxygen or a halogen, the gap in r²SCAN+rVV10 was typically 30 to 50% narrower than HSE06's, which may itself be too wide."], "caution": "Some of these results are doubtful; see the notes after them.", "structure": {"cell": {"a": 3.134, "c": 23.612}, "sites": [["Pt", "3a", 0, 0, 0], ["O", "6c", 0, 0, 0.2942], ["N", "6c", 0, 0, 0.4768]], "relaxed_in": "r²SCAN+rVV10", "starting_structure": "a calculated one from the Alexandria database"}, "values": {"host_band_gap_eV": 3.35, "stable_charges": [0], "transition_levels": [], "formation_energy_with_fermi_level_at_valence_band_top_eV": {"0": 1.8}, "formation_energy_with_fermi_level_in_mid_gap_eV": 1.8, "growth_for_these_energies": {"chemical_potentials_from_elements_at_0_K_eV": {"S": -2.14, "O": -0.94}, "in_equilibrium_with": ["the phases into which the crystal would decompose, in its place", "solid PtO₂ from the Materials Project", "solid Pt₃O₄ from the Materials Project", "solid PtSO₄ from OQMD"]}}, "ground_state": {"method": "r²SCAN+rVV10", "program": "our DFT code", "energy_above_hull_meV_per_atom": 73, "magnetic_order": "none"}, "notes_on_the_results": {"notes": ["Aligned by the mean electrostatic potential, HSE06's valence-band top lies 0.92 eV below r²SCAN+rVV10's, and its conduction-band bottom 0.49 eV above r²SCAN+rVV10's, whose gap is 1.94 eV with the supercell's settings. These values leave out spin–orbit coupling, which widens the ground state's gap by 0.02 eV. Unless it is said below, a deep level stays put while those edges move, so its depth changes by that edge's shift.", "The defect is neutral at every Fermi level, with no level in the gap.", "At a charge of 0, it has 3 Pt at 2.27 Å, where O had 3 Pt at 2.03 Å, and lies 0.4 Å off the site.", "By these energies the crystal can't form from N₂ and O₂ at 1000 K and 1 bar (−1.03 eV for N and −1.10 eV for O), so, of the growths that its competing phases allow, the one that needs the least of those gases is taken, whether or not it is the best. These energies put the crystal 54 meV per atom above its competing phases of other formulas, so it is taken as level with them, which narrows the chemical potentials' range or fixes them.", "No growth is in equilibrium with so unstable a crystal. Its own atoms' chemical potentials are on average 0.05 eV higher than those that are used, and one element's may be many times that, which would shift the formation energies, but not the levels."], "on_the_method": {"known_error": "This sort of defect wasn't checked systematically, but donors' levels deeper than 0.1 eV were 0.4 eV from measured ones on average, and anion vacancies' 0.6 eV; formation energies were 0.5 eV off for Schottky and Frenkel pairs, nearly all in halides, and a like calculation of neutral oxygen vacancies was 0.8 eV off."}}, "run_times": {"this_property": ["Our DFT code, r²SCAN single point, 2 runs (5 atoms): 5 s (169 k-points) and 7 s (722 k-points) on 4 vCPUs (AMD EPYC).", "Our DFT code, r²SCAN single point with band energies, 4 runs (5 atoms): from 5 s (169 k-points, bands at 15 k-points) to 6 s (169 k-points, bands at 42 k-points) on 4 vCPUs (AMD EPYC), summing to 22 s.", "Our DFT code, HSE06 single point with band energies (5 atoms, 169 k-points, bands at 4 k-points): 29 s on 16 vCPUs (AMD EPYC).", "Our DFT code, r²SCAN DFPT Γ-point phonons, permittivity and Born charges with their ground state (5 atoms, 338 k-points, further k-points of its own for the field's response): 12 s on 16 vCPUs (AMD EPYC).", "pydefect, finite-size charge corrections, 10 runs: 2 to 4 s each on 4 vCPUs (AMD EPYC), summing to 31 s.", "Its runs, timed or not, include those on the perfect crystal, and any on an element, but not those behind its hull of competing phases."]}}